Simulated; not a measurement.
{"material": "amorphous SiO₂/largely crystalline HfO₂ with an oxide layer of 75% Rb and 25% Nb", "family": "dipole layers between amorphous silica and largely crystalline hafnia", "design": {"dopant": "Nb", "codopant": "Rb", "share": 75}, "added_cations_1e14_per_cm2": {"Nb": 1.81, "Rb": 5.44}, "method": "Learned potentials made this structure. NEP89 quenched the two films, and PET-MAD relaxed them, and then, with every mass set to 25 u, melted the middle of the stack at 5000 K, held it at 3200 K for 4.5 ps, cooled it to 1400 K in 9 ps and then to 100 K, and relaxed it. r²SCAN at 500 eV (PAW, Γ point, dipole correction) then relaxed it for up to 12 steps, towards 0.12 eV/Å. Atoms tagged 0 stayed where the potentials put them, and those tagged 2 moved as one body. The undoped stacks' and crystalline oxides' values were calculated beforehand in the DFT code, with the same PAW files. A threshold shift is the vacuum step of a blank, which is the same stack with a layer of HfO₂, less this stack's.", "check_against_measurements": "This method missed its check: for six elements, differences between mean shifts were 0.32 V off, where 0.25 was allowed and predicting no change gives 0.44. That supports a large change's direction, and not its size. The other quantities are unchecked. No measured shift was compared for Nb. No measured shift was compared for Rb.", "limits": "There is no silicon channel, gate metal or fixed charge, and the layer was put at the interface by hand. The potentials have no explicit long-range electrostatics. PET-MAD's energies favour large dipoles more than r²SCAN's do, so it probably exaggerates differences between layers. The slab's free faces can set its gap. The melt's height is fixed by an assumed volume for each oxide, which the added thickness mostly repeats.", "note": "This is one small glass. Its step scatters from glass to glass by 0.6 to 1.2 V, depending on the layer, so only the mean of many is a prediction. A state's shares are as the DFT code divides it among the atoms, and another division would give other shares.", "zero_of_the_shifts": "The blank only adds HfO₂ to HfO₂, which should shift nothing, yet its vacuum step lies 0.26 ± 0.05 V from that of the stack with no layer, for an unknown cause. So the zero of these shifts is unsure by about that much, and those from the blank were mostly more negative than the measured ones.", "threshold_shift_of_all_cells_V": {"mean": -1.664, "standard_error": 0.115, "cells": 126, "mean_from_the_stack_with_no_layer": -1.396}, "r2SCAN": {"vacuum_step_hafnia_less_silica_eV": 0.024, "slab_gap_eV": 3.531, "highest_filled_state_shares": {"Si": 0.0, "O": 0.95, "Hf": 0.05, "Rb": 0.0, "Nb": 0.0}, "lowest_empty_state_shares": {"Si": 0.01, "O": 0.33, "Hf": 0.02, "Rb": 0.0, "Nb": 0.63}, "threshold_shift_V": -1.532, "largest_force_left_eV_per_angstrom": 0.037, "dopants": {"Nb": {"effective_coordination_number": 4.36, "oxygen_bond_angstrom": 1.904, "share_of_its_oxygens_on_Si": 0.33, "share_of_its_oxygens_on_Hf": 0.56}, "Rb": {"effective_coordination_number": 4.57, "oxygen_bond_angstrom": 2.853, "share_of_its_oxygens_on_Si": 0.57, "share_of_its_oxygens_on_Hf": 0.39}}, "Si_O_Si_bridges": 45, "oxygens_on_one_Si": 6, "O_O_bonds": 0}, "structure_from_the_learned_potentials": {"cell_angstrom": [10.5, 10.5, 30.0], "elements": "Si O O O O O O Si O Si O O Si O Si Si O O O O O O O Si O Si Si Si O Si O O Si O Si O O O Si Si O O O O O O Si Si O O O O O O Si Si O O O O O Si Si O O O O Si O Si O Si O Hf Hf O Hf Hf Hf O O Hf Hf O O Hf Hf O Hf O O O O O O O Hf O Hf Hf O O O Hf O O O O O O Hf O O Hf O O O Hf O O O Hf O O O Hf O Hf O O O O O O O Hf Hf O Hf Hf O O O O O Rb O O Nb Nb Rb O O O Rb Rb O Rb Rb O", "tags": "0001010101010001011001101010100111000001011010011110001100101100101111101222212122212212112121222111122122112211111112222221122111212121122121111111111111111111", "positions_angstrom": [[4.192, 7.309, 6.526], [10.113, 2.678, 7.202], [5.676, 0.878, 5.404], [4.501, 4.902, 12.439], [7.445, 2.252, 6.91], [5.657, 6.429, 15.607], [2.158, 2.069, 6.681], [6.576, 10.264, 13.992], [2.629, 6.923, 6.299], [1.429, 2.154, 12.719], [1.363, 6.406, 8.627], [2.436, 5.944, 10.989], [7.486, 5.762, 8.861], [6.693, 7.176, 8.748], [5.198, 10.013, 6.224], [8.355, 0.253, 10.039], [8.448, 8.192, 6.66], [7.785, 5.345, 10.423], [8.866, 7.44, 11.752], [10.499, 6.681, 6.259], [5.989, 3.708, 5.537], [3.647, 3.486, 10.385], [0.725, 8.027, 10.927], [3.377, 1.341, 7.477], [10.096, 9.197, 13.329], [1.363, 6.176, 6.999], [9.706, 0.211, 13.946], [5.959, 2.256, 6.287], [6.392, 9.35, 15.28], [1.162, 3.162, 7.363], [6.44, 9.789, 7.245], [9.049, 4.902, 12.78], [1.126, 6.531, 10.239], [9.427, 10.142, 11.108], [8.837, 1.728, 7.507], [5.156, 6.067, 6.167], [8.263, 9.516, 9.063], [6.666, 4.734, 7.907], [5.213, 7.354, 9.365], [10.296, 4.465, 13.886], [4.788, 8.552, 5.62], [3.348, 9.786, 13.943], [4.806, 5.934, 10.022], [4.737, 2.256, 7.387], [6.853, 0.399, 10.669], [1.644, 3.34, 8.918], [6.424, 5.077, 6.313], [3.944, 0.545, 13.251], [5.452, 0.985, 13.923], [5.244, 8.636, 10.369], [0.976, 3.662, 13.042], [8.926, 6.031, 8.177], [8.643, 1.626, 9.115], [3.774, 10.405, 6.893], [5.682, 9.892, 11.282], [9.013, 5.826, 11.442], [4.245, 7.67, 8.124], [7.83, 5.786, 5.812], [6.311, 9.327, 12.666], [1.404, 4.589, 6.676], [0.42, 5.704, 14.613], [9.934, 8.693, 11.748], [8.938, 6.659, 6.667], [8.978, 0.225, 6.895], [0.787, 3.083, 17.0], [2.813, 1.052, 8.974], [10.376, 5.584, 10.622], [2.498, 2.411, 9.91], [1.604, 1.899, 11.132], [3.828, 5.039, 11.037], [8.081, 0.42, 13.8], [8.029, 9.513, 7.453], [4.276, 8.445, 17.144], [9.558, 1.479, 24.169], [4.31, 9.312, 23.068], [0.812, 7.873, 24.592], [6.059, 1.477, 24.169], [0.877, 3.027, 19.153], [9.558, 6.728, 24.168], [4.28, 9.577, 20.878], [2.56, 8.196, 22.775], [7.808, 9.315, 23.071], [2.56, 6.725, 24.165], [4.313, 4.317, 20.949], [0.806, 5.433, 24.534], [0.809, 4.062, 23.066], [9.552, 5.613, 20.438], [7.804, 5.435, 24.541], [2.559, 0.447, 20.466], [8.016, 2.863, 17.018], [7.81, 2.627, 24.595], [9.72, 6.987, 18.911], [6.06, 2.948, 22.78], [2.442, 9.556, 18.999], [7.81, 7.877, 24.596], [4.309, 7.874, 24.594], [7.808, 4.065, 23.069], [2.435, 7.052, 18.89], [7.863, 8.267, 19.176], [6.083, 0.419, 20.426], [7.845, 9.594, 20.908], [2.559, 2.945, 22.774], [4.307, 2.624, 24.594], [4.231, 8.296, 19.206], [7.804, 0.186, 24.544], [9.547, 0.226, 22.584], [9.581, 3.33, 14.863], [7.773, 8.006, 17.175], [0.812, 2.624, 24.593], [2.555, 0.221, 22.583], [2.546, 5.684, 20.464], [7.739, 4.311, 20.865], [7.782, 6.806, 20.577], [4.309, 2.987, 19.413], [2.669, 1.812, 18.883], [4.29, 6.822, 20.657], [0.777, 1.58, 20.599], [0.81, 9.312, 23.067], [9.558, 8.2, 22.78], [6.054, 0.225, 22.584], [0.806, 0.183, 24.536], [4.309, 4.063, 23.067], [2.556, 5.471, 22.582], [7.891, 1.587, 20.436], [5.922, 1.816, 18.876], [6.06, 6.726, 24.168], [6.053, 5.474, 22.582], [6.036, 5.718, 20.393], [0.793, 9.579, 20.979], [0.813, 6.812, 20.885], [4.31, 0.183, 24.539], [9.541, 4.139, 19.038], [6.06, 8.198, 22.78], [4.313, 1.579, 20.832], [9.547, 5.475, 22.583], [7.674, 3.086, 19.079], [9.572, 0.416, 20.388], [9.559, 2.95, 22.78], [2.559, 1.476, 24.166], [0.802, 8.213, 19.465], [4.309, 5.432, 24.538], [5.93, 7.047, 18.708], [5.98, 4.301, 18.923], [0.844, 4.297, 20.866], [6.091, 9.51, 19.013], [2.573, 5.367, 16.428], [0.196, 1.204, 13.161], [2.625, 4.298, 18.953], [9.711, 2.242, 16.524], [5.981, 7.891, 16.555], [2.872, 0.324, 16.473], [2.892, 1.822, 13.376], [9.62, 9.47, 18.986], [4.42, 0.36, 11.647], [6.314, 3.046, 11.185], [3.369, 7.198, 13.547], [9.995, 0.496, 15.542], [6.566, 4.002, 14.748], [10.055, 7.843, 15.918], [9.798, 1.613, 18.468]]}, "structure_after_r2SCAN": {"cell_angstrom": [10.5, 10.5, 30.0], "elements": "Si O O O O O O Si O Si O O Si O Si Si O O O O O O O Si O Si Si Si O Si O O Si O Si O O O Si Si O O O O O O Si Si O O O O O O Si Si O O O O O Si Si O O O O Si O Si O Si O Hf Hf O Hf Hf Hf O O Hf Hf O O Hf Hf O Hf O O O O O O O Hf O Hf Hf O O O Hf O O O O O O Hf O O Hf O O O Hf O O O Hf O O O Hf O Hf O O O O O O O Hf Hf O Hf Hf O O O O O Rb O O Nb Nb Rb O O O Rb Rb O Rb Rb O", "tags": "0001010101010001011001101010100111000001011010011110001100101100101111101222212122212212112121222111122122112211111112222221122111212121122121111111111111111111", "positions_angstrom": [[4.192, 7.309, 6.526], [10.113, 2.678, 7.202], [5.676, 0.878, 5.404], [4.48, 4.882, 12.432], [7.445, 2.252, 6.91], [5.699, 6.501, 15.368], [2.158, 2.069, 6.681], [6.576, 10.285, 13.947], [2.629, 6.923, 6.299], [1.416, 2.132, 12.689], [1.363, 6.406, 8.627], [2.432, 5.923, 10.975], [7.486, 5.762, 8.861], [6.693, 7.176, 8.748], [5.198, 10.013, 6.224], [8.346, 0.258, 10.034], [8.448, 8.192, 6.66], [7.773, 5.319, 10.407], [8.848, 7.413, 11.703], [10.499, 6.681, 6.259], [5.989, 3.708, 5.537], [3.67, 3.478, 10.361], [0.711, 8.009, 10.889], [3.377, 1.341, 7.477], [10.084, 9.143, 13.284], [1.363, 6.176, 6.999], [9.704, 0.159, 13.879], [5.959, 2.256, 6.287], [6.394, 9.422, 15.26], [1.162, 3.162, 7.363], [6.44, 9.789, 7.245], [9.003, 4.849, 12.734], [1.12, 6.509, 10.238], [9.416, 10.125, 11.09], [8.837, 1.728, 7.507], [5.156, 6.067, 6.167], [8.263, 9.516, 9.063], [6.666, 4.734, 7.907], [5.213, 7.354, 9.365], [10.239, 4.4, 13.848], [4.788, 8.552, 5.62], [3.368, 9.786, 13.857], [4.805, 5.942, 10.025], [4.737, 2.256, 7.387], [6.84, 0.419, 10.638], [1.644, 3.34, 8.918], [6.424, 5.077, 6.313], [3.948, 0.566, 13.198], [5.46, 1.016, 13.845], [5.234, 8.656, 10.338], [0.927, 3.627, 12.992], [8.926, 6.031, 8.177], [8.643, 1.626, 9.115], [3.774, 10.405, 6.893], [5.67, 9.913, 11.25], [9.001, 5.797, 11.42], [4.245, 7.67, 8.124], [7.83, 5.786, 5.812], [6.292, 9.336, 12.63], [1.404, 4.589, 6.676], [0.346, 5.656, 14.56], [9.918, 8.663, 11.706], [8.938, 6.659, 6.667], [8.978, 0.225, 6.895], [0.779, 2.975, 16.867], [2.813, 1.052, 8.974], [10.373, 5.557, 10.613], [2.51, 2.411, 9.904], [1.607, 1.886, 11.105], [3.828, 5.027, 11.023], [8.087, 0.419, 13.711], [8.029, 9.513, 7.453], [4.214, 8.315, 16.989], [9.534, 1.309, 24.005], [4.286, 9.143, 22.904], [0.788, 7.704, 24.429], [6.035, 1.308, 24.006], [0.874, 2.867, 19.014], [9.534, 6.559, 24.004], [4.272, 9.41, 20.701], [2.536, 8.026, 22.612], [7.784, 9.146, 22.908], [2.536, 6.555, 24.001], [4.292, 4.155, 20.785], [0.782, 5.263, 24.371], [0.785, 3.892, 22.903], [9.521, 5.437, 20.282], [7.78, 5.265, 24.378], [2.535, 0.279, 20.315], [7.979, 2.7, 16.916], [7.786, 2.458, 24.432], [9.69, 6.811, 18.766], [6.036, 2.778, 22.616], [2.408, 9.384, 18.857], [7.786, 7.707, 24.432], [4.284, 7.704, 24.43], [7.784, 3.895, 22.906], [2.402, 6.875, 18.732], [7.856, 8.102, 19.035], [6.06, 0.237, 20.259], [7.816, 9.423, 20.737], [2.535, 2.776, 22.611], [4.283, 2.454, 24.43], [4.192, 8.128, 19.046], [7.78, 0.016, 24.38], [9.523, 0.056, 22.421], [9.518, 3.252, 14.782], [7.776, 7.887, 17.033], [0.788, 2.454, 24.429], [2.531, 0.051, 22.419], [2.524, 5.514, 20.309], [7.703, 4.144, 20.702], [7.746, 6.63, 20.413], [4.283, 2.809, 19.272], [2.648, 1.637, 18.732], [4.261, 6.659, 20.493], [0.758, 1.419, 20.456], [0.786, 9.142, 22.904], [9.534, 8.03, 22.616], [6.03, 0.055, 22.42], [0.782, 0.013, 24.373], [4.285, 3.893, 22.903], [2.532, 5.301, 22.419], [7.882, 1.408, 20.269], [5.898, 1.647, 18.737], [6.035, 6.556, 24.005], [6.029, 5.304, 22.418], [5.998, 5.558, 20.229], [0.77, 9.415, 20.82], [0.787, 6.642, 20.739], [4.286, 0.013, 24.376], [9.514, 3.954, 18.892], [6.036, 8.029, 22.617], [4.288, 1.411, 20.684], [9.523, 5.305, 22.419], [7.622, 2.925, 18.955], [9.563, 0.247, 20.239], [9.535, 2.78, 22.616], [2.535, 1.306, 24.003], [0.777, 8.034, 19.331], [4.285, 5.262, 24.374], [5.893, 6.892, 18.526], [5.945, 4.144, 18.75], [0.823, 4.134, 20.699], [6.076, 9.348, 18.814], [2.53, 5.237, 16.297], [0.211, 1.142, 13.107], [2.612, 4.128, 18.8], [9.694, 2.122, 16.446], [5.975, 7.876, 16.445], [2.687, 0.146, 16.361], [2.888, 1.83, 13.344], [9.608, 9.303, 18.83], [4.41, 0.388, 11.59], [6.358, 3.044, 11.524], [3.469, 7.194, 13.556], [9.999, 0.385, 15.469], [6.637, 4.036, 14.896], [10.087, 7.799, 15.882], [9.83, 1.428, 18.306]]}, "run_times": ["melt and quench of 2 cells with the learned potential PET-MAD, 64 runs (160 atoms): 2,134 to 6,205 s each on 4 vCPUs (AMD EPYC, Intel Xeon).", "r²SCAN relaxation, 126 runs (160 atoms): 122 to 906 s each on 16 vCPUs (AMD EPYC, Intel Xeon).", "HSE06 single point, 4 runs (160 atoms): 405 to 897 s each on 16 vCPUs (AMD EPYC, Intel Xeon)."]}